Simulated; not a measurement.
{"formula": "Ba4RhSe", "space_group": "C2/m", "property": "magnetic ground state among collinear orders", "method": {"name": "r²SCAN+rVV10", "program": "dft", "known_error": "On metals with no moment on V to Ni or in an f shell in our tests, it told rightly whether a magnet has a net moment or is an antiferromagnet in 4 of 7, gave moments to 7 of 18 that have no magnetic order, and made weak magnets' moments several times too large. Its competing phases and elements may have used any of our builds. Put on one zero, their energies agreed within 0.13 meV per atom in nine of ten, but about one magnetic run in fifty ended in another state."}, "notes": ["The moments are spins alone, and a site's is that within a sphere whose radius is about 0.4 of its atom's shortest bond.", "A label such as Ba1 counts that element's sites, in the structure's order.", "The polarisation is averaged over about 0.1 eV.", "r²SCAN+rVV10 can give a metal moments that are too large, or that the real one lacks, and can choose the wrong order."], "caution": "Some of these results are doubtful; see the notes after them.", "structure": {"cell": {"a": 15.111, "b": 4.572, "c": 8.109, "beta": 101.11}, "sites": [["Ba", "4i", 0.1131, 0, 0.3456], ["Ba", "4i", 0.3856, 0, 0.1188], ["Rh", "2a", 0, 0, 0], ["Se", "2d", 0, 0.5, 0.5]], "relaxed_in": "r²SCAN+rVV10", "starting_structure": "a calculated one from the Alexandria database"}, "values": {"magnetic_order": "ferromagnetic", "kind_of_order_is_decided_in_this_method": false, "net_moment_μB_per_formula_unit": 0.89, "magnetisation_T": 0.038, "site_moments_μB": {"Ba1": 0.04, "Rh": 0.07}, "spin_polarisation_at_fermi_level_percent": 0, "list_of_orders": [{"order": "parallel spins", "energy_meV_per_magnetic_atom": 0}, {"order": "no moments", "energy_meV_per_magnetic_atom": 28}]}, "ground_state": {"method": "r²SCAN+rVV10", "program": "dft", "energy_above_hull_meV_per_atom": 81}, "notes_on_the_results": {"notes": ["By their coarse meshes of k-points, the list's energies can be several meV off.", "The magnetic order is undecided, since no order with opposed spins was tried. The values are for parallel spins.", "This is the lowest state found from two collinear starts. The list's distances and energies, per Rh, are from rougher runs with fewer k-points, on the structure relaxed from parallel spins. With the two compared states relaxed and with the full k-points, the best other state lies 7.1 meV per Rh higher. Most of the moment lies outside the spheres of the atoms that count as magnetic, so these energies aren't couplings between those atoms' spins."]}}